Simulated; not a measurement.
{"title": "Diffusion of Si through Ru₂Al₃, by Al vacancies", "series": ["Guests in Ru₂Al₃, on the Al site", "Si in intermetallic compounds, on a host atom's site"], "method": "Plane-wave PAW DFT in our DFT code, in a neutral periodic cell of the ideal crystal, of fixed size, at 0 K, with no zero-point energy or spin–orbit coupling. The learned potential PET-MAD-S 1.6 proposed starting structures, and gives none of the values. r²SCAN relaxed them with quicker settings: a 2×2×2 k-mesh, a smearing of 0.2 eV, coarser grids, larger cores for a host's late metals, and plane waves that fade out around 390 eV. r²SCAN's energies are single points at those structures, on a 5×5×5 mesh (interpolated from a coarser one) with that cutoff at 450 eV and a search for lower electronic and magnetic states, and are extrapolated from a smearing of 0.1 eV to none. PBEsol, RPBE and optB86b-vdW gave single points on the coarse mesh, with spin only where r²SCAN has moments and with those structures stretched to each one's own lattice, and take r²SCAN's correction for the mesh.", "search": "The potential found 23 forms and tried 83 paths between them. r²SCAN then made 27 relaxations, screened the saddles that could matter by single points, and made 3 climbing-image elastic bands, from bent starts. No saddle's vibrations were calculated. The search allows one vacancy, within 5.0 Å of the guest, and at most one host atom on a wrong site, so it leaves out clusters of vacancies. This is diffusion through the perfect lattice, while in a real film grain boundaries are often much faster.", "definitions": "The migration barrier is the highest saddle of the lowest path found on which the guest can travel without end, over the defect's lowest form. The pair has to travel as a whole, so the vacancy must also get round the guest, or leave it and come back. A binding energy is positive where the two attract. The activation energies are the highest saddle over the lone guest on its site, with and without the cost of making the vacancy, and hold at low temperature while few guests are paired. But where a vacancy costs less than the binding energy, most guests on these sites are paired in equilibrium, so the one with equilibrium vacancies counts from the pair, and equals the migration barrier. Clusters aren't allowed for. A guest that prefers another sort of site has to pay that difference too. A removed host atom goes to a reservoir at either of two limits. Each is where the host meets that pure element (hexagonal close-packed Ru; face-centred cubic Al) or, if that comes first, where the other element's vacancies cost nothing. Each method has its own limits, which are named as in r²SCAN. These are outer bounds, which ignore antisites, the host's other compounds and any that the guest would form. A relaxation volume is by how much the defect would swell the crystal at a fixed shape (which the bulk modulus also assumes), and directions are on the conventional cell's three axes.", "known_errors": "Against measurements, the main method's activation energies with equilibrium vacancies, taken at a pure element's chemical potential or midway between the two and not at these records' narrower limits, were 51% off on average (2.25 eV, and at worst 101% too high, for Mo in MoSi₂) for 10 cases in TiC, ZrC, NbC, NiAl, MoSi₂, TiSi₂, CoSi₂ and TiN, and 9 were too high. That misses our mark for the values. The other functionals erred alike. The cell's size and the search's limits explain a part. The rest, which wasn't tested, is probably that real samples are off stoichiometry, and diffuse by clusters of defects or along boundaries. So diffusion in a real film may be many decades faster. The barrier wasn't checked apart from the other terms. In tests, a final mesh 1.6 times as dense moved 9 barriers by 0.01 eV on average (0.4% of their size, and 0.03 eV at most), and 21 vacancies' formation energies by 0.03 eV on average (1.4% of their size, and 0.13 eV at most). Cells of twice the size moved 14 barriers by 0.09 eV on average (3.0% of their size, and 0.39 eV at most), and 12 vacancies' formation energies by 0.07 eV on average (2.3% of their size, and 0.29 eV at most). VASP in our DFT code's place moved 7 barriers by 0.01 eV on average (0.3% of their size, and 0.02 eV at most), and 4 vacancies' formation energies by 0.01 eV on average (0.3% of their size, and 0.02 eV at most). The search can miss a lower path or form. Of 53 routes that a test searched again, twice as hard and with other potentials, 4 ended with a saddle or a resting form over 0.1 eV lower, and 2 with one that much higher, by up to 23% of the barrier. Binding energies are less sure in proportion. The denser mesh moved 7 of them by 0.03 eV on average (9% of their size, and 0.06 eV at most), and the larger cells moved 10 by 0.04 eV (10%, and 0.14 eV at most).", "host": {"name": "Ru₂Al₃", "structure": "Os₂Al₃ type", "space_group": "I4/mmm (139)", "r²SCAN lattice constants, Å": [3.077, 3.077, 14.287], "r²SCAN bulk modulus, GPa": 194, "supercell": "125 sites, at least 13.01 Å from their images", "formation energy, eV per atom": {"r²SCAN": -0.77, "PBEsol": -0.67, "RPBE": -0.67, "optB86b-vdW": -0.67}, "r²SCAN mean Bader charges, e": {"Ru": -2.96, "Al": 1.98}, "r²SCAN chemical potentials, in eV from the pure elements'": {"Ru-rich": {"Ru": 0.0, "Al": -1.28}, "Al-rich": {"Ru": -1.91, "Al": 0.0}}}, "values": {"migration barrier, eV": {"r²SCAN": 1.33, "PBEsol": 1.28, "RPBE": 1.2, "optB86b-vdW": 1.2}, "vacancy's formation energy, eV": {"against pure Al": {"r²SCAN": 3.28, "PBEsol": 3.15, "RPBE": 2.89, "optB86b-vdW": 2.98}, "Ru-rich": {"r²SCAN": 2.0, "PBEsol": 2.03, "RPBE": 1.77, "optB86b-vdW": 1.87}, "Al-rich": {"r²SCAN": 3.28, "PBEsol": 3.15, "RPBE": 2.89, "optB86b-vdW": 2.98}}, "activation energy with equilibrium vacancies, eV": {"Ru-rich": {"r²SCAN": 3.17, "PBEsol": 3.17, "RPBE": 2.83, "optB86b-vdW": 2.92}, "Al-rich": {"r²SCAN": 4.44, "PBEsol": 4.29, "RPBE": 3.95, "optB86b-vdW": 4.04}}, "binding energy of the lowest pair, eV": {"r²SCAN": 0.16, "PBEsol": 0.14, "RPBE": 0.14, "optB86b-vdW": 0.14}, "activation energy at a fixed concentration of vacancies, eV": {"r²SCAN": 1.17, "PBEsol": 1.14, "RPBE": 1.05, "optB86b-vdW": 1.06}, "the path's highest hop that moves the guest": {"in which": "the guest moves 2.5 Å", "its top over the lowest pair, eV": {"r²SCAN": 1.33, "PBEsol": 1.28, "RPBE": 1.2, "optB86b-vdW": 1.2}}, "directions": "That barrier is for travel within the (0 0 1) plane or any equivalent. A vacancy that goes further than 5.0 Å from the guest wasn't tried, and might open more directions at that barrier.", "migration barrier in all three dimensions (an upper bound), eV": {"r²SCAN": 3.55, "PBEsol": 3.47, "RPBE": 3.14, "optB86b-vdW": 3.27}, "agreement": "r²SCAN, PBEsol, RPBE and optB86b-vdW put the migration barrier from 1.20 to 1.33 eV, a spread of 10% of r²SCAN's value."}, "rates": {"about": "Each is log₁₀ of a rate in s⁻¹, as ν exp(−E/kT) with that functional's energy. ν is 5.6 THz, the frequency in a sine-shaped well of the limiting hop's r²SCAN height, length and mass. That leaves out the entropy and the number of equivalent hops, which can add two or more decades, and an error of 0.1 eV is 0.75 decades at 400 °C.", "one pair's passages over the highest saddle": {"100 °C": {"r²SCAN": -5.2, "PBEsol": -4.6, "RPBE": -3.4, "optB86b-vdW": -3.4}, "400 °C": {"r²SCAN": 2.8, "PBEsol": 3.1, "RPBE": 3.8, "optB86b-vdW": 3.8}, "800 °C": {"r²SCAN": 6.5, "PBEsol": 6.7, "RPBE": 7.1, "optB86b-vdW": 7.1}}}, "the lowest form, in r²SCAN": {"form": "The guest is on a site of Al, 0.06 Å from its centre. Empty site: Al (3.0 Å from the guest).", "guest's nearest atoms' distances, Å": {"Ru": [2.41, 2.41, 2.44, 2.44, 2.85], "Al": [2.67, 2.67, 2.71, 2.71, 2.75, 3.09, 3.09]}, "guest's Bader charge, e": 0.07, "guest's Bader volume, Å³": 13.4, "guest's moment, μB": 0.0, "relaxation volume, Å³": -8.5, "atoms around the guest (x y z from it, Å)": "Ru 1.49 -1.49 1.17; Ru 1.49 1.49 1.17; Ru -1.54 1.50 1.15; Ru -1.54 -1.50 1.15; Al 1.58 1.45 -1.58; Al 1.58 -1.45 -1.58; Al -1.56 1.52 -1.62; Al -1.56 -1.52 -1.62; Al -0.04 0.00 2.75; Ru -0.01 0.00 -2.85; Al 0.00 3.08 -0.07; Al 0.00 -3.08 -0.07; Al -3.15 0.00 -0.07"}, "the highest saddle, in r²SCAN": {"on a hop in which": "the guest moves 2.5 Å", "guest's nearest atoms' distances, Å": {"Ru": [2.34, 2.34], "Al": [2.57, 2.57, 2.58, 2.58]}, "guest's Bader charge, e": -0.13, "guest's Bader volume, Å³": 16.1, "guest's moment, μB": 0.0, "relaxation volume, Å³": -7.8, "atoms around the guest (x y z from it, Å)": "Ru 0.74 -0.74 -2.09; Ru -0.74 0.74 2.09; Al 2.34 0.74 -0.77; Al 0.74 2.34 0.77; Al -2.35 -0.75 0.77; Al -0.74 -2.35 -0.77; Ru 0.71 2.25 -1.97; Ru 2.25 0.71 1.97; Ru -2.26 -0.72 -1.97; Ru -0.72 -2.26 1.97; Al -2.23 2.22 0.73; Al 2.22 -2.23 -0.73"}, "path": {"about": "Energies here are r²SCAN's with the quicker settings, over form A, which is the lowest with the final ones. These hops can be repeated without end, and each round advances the guest by 1.54 Å along [0 1 0] on average.", "forms": {"A": {"energy, eV": 0.0, "form": "The guest is on a site of Al, 0.06 Å from its centre. Empty site: Al (3.0 Å from the guest)."}, "B": {"energy, eV": 0.22, "form": "The guest is on a site of Al, 0.1 Å from its centre. Empty site: Al (2.6 Å from the guest)."}}, "hops": [{"from": "A", "to": "B", "in which": "an atom of Al moves 2.42 Å", "top, eV": 0.99}, {"from": "B", "to": "B", "in which": "the guest moves 2.5 Å", "top, eV": 1.36}, {"from": "B", "to": "A", "in which": "an atom of Al moves 2.42 Å", "top, eV": 0.99}]}, "run_times": ["r²SCAN relaxation of the perfect supercell, in our DFT code (125 atoms): 48 s on 16 vCPUs (AMD EPYC).", "r²SCAN single points at the full cutoff, on the fine mesh with a search for lower electronic states, and on the coarse mesh, in our DFT code, 6 runs (124 to 125 atoms): 29 to 33 s each on one H100.", "single points in PBEsol, RPBE, optB86b-vdW, in our DFT code, 4 runs (124 to 125 atoms): 10 to 17 s each on one H100.", "relaxations of a reference crystal or molecule in each functional, in our DFT code, 8 runs (1 to 8 atoms): 5 to 53 s each on 8 vCPUs (AMD EPYC).", "a search for forms and paths with the learned potential PET-MAD-S 1.6, which only proposes structures (124 atoms): 874 s on 8 vCPUs (AMD EPYC).", "a stretch of the search for the lowest path, which is many r²SCAN relaxations and elastic bands, in our DFT code (124 atoms): 134 s on one H100.", "a search for single sites' forms with the learned potential PET-MAD-S 1.6, which only proposes structures, 2 runs (124 to 125 atoms): 160 to 643 s each on 4 vCPUs (AMD EPYC).", "r²SCAN relaxations of one site, in our DFT code, 2 runs (124 to 125 atoms): 97 to 258 s each on 8 vCPUs (AMD EPYC, AMD EPYC 9755)."]}